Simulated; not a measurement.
{"formula": "TbAsO4", "space_group": "I4_1/amd", "property": "refractive index and optical absorption", "method": {"name": "r²SCAN by independent particles, moved to HSE06's gap, without excitons, local fields, phonons or spin–orbit coupling", "program": "our DFT code"}, "notes": ["The 4f electrons of Tb are held in the core, so every transition from or to them is missing, and the real crystal can absorb light below these onsets.", "The onsets share the error of HSE06's gap. In our tests on 19 crystals other than halides to which it gave over 6 eV, HSE06 missed the measured gap, mostly an edge of absorption, by 0.65 eV on average, and was usually too narrow.", "The remaining notes are on the crystal's structure and ground state.", "Tb is calculated as trivalent, with its 4f electrons held in the core, so their moment and levels are left out. Its PAW file is pslibrary's, regenerated with an added f projector that was set by agreement with VASP.", "Tb's filled 4f level can really lie above the anions' bands, and narrow the gap greatly.", "The gap in r²SCAN is usually too narrow, unless a real 4f level lies inside it."], "caution": "The crystal's structure or ground state is in some doubt; see the notes after the results.", "structure": {"origin_choice": 2, "cell": {"a": 7.093, "c": 6.308}, "sites": [["Tb", "4a", 0, 0.75, 0.125], ["As", "4b", 0, 0.25, 0.375], ["O", "16h", 0, 0.069, 0.2015]], "relaxed_in": "r²SCAN", "starting_structure": "a measured one from the Crystallography Open Database"}, "values": {"refractive_index_at_long_wavelengths": 1.79, "electronic_permittivity": 3.21, "refractive_index_at_589_nm": 1.81, "refractive_index_at_589_nm_by_polarisation": {"across c": 1.78, "along c": 1.87}, "birefringence_at_long_wavelengths": 0.088, "birefringence_at_589_nm": 0.091, "abbe_number": 58, "onset_of_direct_absorption_at_1_per_μm_eV": 6.41, "onset_above_band_gap_eV": 0.33, "onset_of_direct_absorption_at_10_per_μm_eV": 7.23, "direct_absorption_at_589_nm_per_μm": 0, "efficiency_of_an_ideal_solar_cell_0.5_μm_thick_by_direct_absorption_percent": 0.0}, "ground_state": {"method": "r²SCAN", "program": "our DFT code", "energy_above_hull_meV_per_atom": 0, "magnetic_order_without_4f_moments": "none"}, "notes_on_the_results": {"notes": ["Every transition is moved up by 1.24 eV, which makes the least direct gap 6.08 eV, as in HSE06. That is also its band gap.", "The transition across r²SCAN's least direct gap, at Γ, is forbidden or nearly so: its Kane energy 2|p|²/m is under 0.01 eV. The first transition at that point whose mean Kane energy is 1 eV or more lies 0.31 eV higher.", "Direct absorption that is under 1 per μm, but can still matter in a thick piece, begins at the least direct gap of 6.08 eV.", "Some polarisation reaches 1 per μm at 6.40 eV, and at 6.55 eV all of them do, a spread of 0.15 eV. By axis, it is first reached at 6.40 eV across c and 6.55 eV along c.", "Up to 13 eV, the mean ε₂, smoothed, has peaks of 5.1 at 10.2 eV and 4.3 at 11.8 eV.", "The remaining notes are on the crystal's structure and ground state.", "Learned potentials relaxed some other structures of this formula and put them higher, and DFT didn't calculate them, so one may still be lower."], "on_the_method": {"known_error": "We have no test with 4f electrons held in the core, and in our tests on 54 other crystals with direct gaps over 1.2 eV, it missed the refractive index measured below the gap by 3% on average."}}, "run_times": {"this_property": ["Our DFT code, HSE06 single point with band energies (12 atoms, 32 k-points, bands at 2 k-points): 25 s on 16 vCPUs (AMD EPYC).", "Our DFT code, r²SCAN single point with independent-particle optics, 2 runs (12 atoms, 5×5×5 k-mesh): 10 s (1 k-point for the optics, 33 empty bands) and 76 s (46 empty bands) on 4 vCPUs (AMD EPYC).", "Together these used 12 vCPU-minutes."]}}